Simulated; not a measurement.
{"formula": "BaSb2O6", "space_group": "Fddd", "property": "band gap", "method": {"name": "HSE06, without phonons or spin–orbit coupling, but for the values that name the coupling", "program": "dft", "known_error": "In our tests on crystals other than halides to which it gave 4 to 6 eV, HSE06 missed 14 measured band gaps by 0.4 eV on average, nearly always too narrow, and 28 edges of absorption by as much, either way."}, "notes": ["The change that spin–orbit coupling makes to the gap is from HSE06 made self-consistent with it."], "structure": {"origin_choice": 2, "cell": {"a": 7.673, "b": 7.904, "c": 18.361}, "sites": [["Ba", "8a", 0.125, 0.125, 0.125], ["Sb", "16g", 0.125, 0.125, 0.5399], ["O", "16e", 0.4635, 0.125, 0.125], ["O", "32h", 0.0871, 0.3761, 0.0252]], "relaxed_in": "r²SCAN", "starting_structure": "a guess, made by putting other elements into another crystal's structure, and relaxing or resizing it with learned potentials"}, "values": {"band_gap_eV": 4.2, "gap_type": "direct", "valence_top_at": "Γ", "conduction_bottom_at": "Γ", "least_direct_gap_eV": 4.2, "band_gap_with_spin_orbit_eV": 4.2, "least_direct_gap_with_spin_orbit_eV": 4.2}, "ground_state": {"method": "r²SCAN", "program": "dft", "energy_above_hull_meV_per_atom": 51, "band_gap_eV": 3.17, "band_gap_with_spin_orbit_eV": 3.17, "magnetic_order": "none"}, "notes_on_the_results": {"notes": ["The remaining notes are on the crystal's structure and ground state.", "The crystal lies 51 meV per atom above another structure of this formula, a measured one (COD 2009658) in space group P-31m."]}, "run_times": {"this_property": ["HSE06 single point with band energies (18 atoms, 25 k-points, bands at 5 k-points): 19 s on 16 vCPUs (AMD EPYC).", "HSE06 single point (18 atoms, 3×3×3 k-mesh): 16 s on 16 vCPUs (AMD EPYC).", "HSE06+SOC single point (18 atoms, 3×3×3 k-mesh): 98 s on 16 vCPUs (AMD EPYC).", "Together these used 35 vCPU-minutes."]}}